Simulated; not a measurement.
{"fragment": "CH2", "formula": "CH2", "face": "Al₃Ti(110)", "about": "Part of a network of reactions for the thermal atomic layer deposition of Al3Ti on itself. The slab was cut from the crystal at rev-vdW-DF2's lattice (a = 3.833, c = 8.610 Å), and is 8.1 Å thick, with its lowest 57% of atoms held and Al outermost. In rev-vdW-DF2 it had the lowest surface energy of 23 endings of 9 low-index faces that aren't polar, each in its smallest cell, at chemical potentials midway between those of the film's equilibria with its two neighbouring solids. In rev-vdW-DF2's tests of this slab with Cl, CO and an adatom, a finer k-mesh than the energies' moved an energy of adsorption by up to 0.03 eV (1.9%), a wider cell (where the site was the same) by 0.007 eV (0.5%), and more held layers by 0.07 eV (4.5%), where the percentages are of those energies' mean size.", "method": "Plane-wave PAW DFT. rev-vdW-DF2 made the structures and vibrations, from starts that learned potentials proposed, and r²SCAN+rVV10, optB88-vdW and RPBE are single points on those structures. optB88-vdW is close kin to rev-vdW-DF2, so their agreement shows little, and RPBE has no dispersion, so it binds large fragments too weakly. A star marks what is adsorbed. Each fragment is alone in its cell on a clean face, where a film that grows is crowded and rough. Energies are electronic, with no zero-point energy unless they say so. The slab is Al66Ti18, with its lowest 48 atoms held, in a cell of 1.40 nm² by 22.5 Å, with a dipole correction. Its k-mesh is 2×2 shifted for structures and 3×3 shifted for energies, which are extrapolated from a Gaussian smearing of 0.2 eV. Each energy had a search for lower electronic states. rev-vdW-DF2's also tested for a magnet, and the other methods have spin only where it found one. Free molecules and solids were relaxed in rev-vdW-DF2 too, in cells and meshes of their own, and each method has one cutoff for them and the slab. Atoms count as bonded within 1.22 times the sum of their covalent radii plus 0.1 Å, and hollows of different stacking aren't told apart. Wavenumbers are with the slab held still, so by the reduced mass the stretch of a bond to one of its atoms is too low, by up to about half where that atom is much the lighter.", "search": "The learned potential PET-MAD relaxed 32 starts, which were made by docking it at random sites. It then tried 16 changes to the lowest. Another learned potential relaxed 96 more starts. DFT relaxed 3 of the proposed structures.", "known_errors": ["Against 9 binding energies of H, O and small molecules on Ru, Rh and Ir, derived from measurements, the mean absolute error was 0.33 eV (29% of the mean size) in rev-vdW-DF2, 0.49 (43%) in r²SCAN+rVV10, 0.33 (29%) in optB88-vdW and 0.29 (25%) in RPBE. In rev-vdW-DF2, all of them were too strong. RPBE's error is mostly that of NH₃ and two alkanes, which it binds too weakly or not at all. In rev-vdW-DF2, 7 differences between them of over 0.2 eV (0.61 on average) were 25% off, and 100% had the right sign. So rev-vdW-DF2 missed our pass mark (0.2 eV and 25%, with differences under 50% off and 85% right in sign). Trends between faces are barely tested. No measured case had a halogen, a precursor or a large ligand, or was on Mo or a compound.", "A random 75 early fragments were searched again, about three times as hard and from another seed. In rev-vdW-DF2 that found a state over 0.1 eV lower (3% of a mean formation energy) in 6 of them, by at most 0.8 eV. The larger ones among them had had about 50 to 65 starts on PET-MAD, where later ones have 112."], "formation_energy_eV": {"reaction": "CH4(g) → CH2* + H2(g)", "rev-vdW-DF2": 0.82, "r²SCAN+rVV10": 0.89, "optB88-vdW": 0.77, "RPBE": 1.25, "range": "0.48 eV, 51% of their mean size (0.12 eV without RPBE)", "signs": "agree"}, "in_rev-vdW-DF2": {"bonded": "C to 2 Al and 1 Ti", "bonds_to_the_slab_Å": {"C1–Al(s)": [1.98, 1.98], "C1–Ti(s)": [2.6]}, "own_bonds_Å": {"C1–H2": 1.1, "C1–H3": 1.13}, "bader_charge_e": -1.49, "bader_charges_e": {"C1": -1.5, "H2": 0.05, "H3": -0.03}, "work_function_eV": {"clean": 4.3, "with_it": 4.21}, "d_band_centre_of_the_bonded_atoms_when_clean_eV": 1.23, "largest_move_of_a_slab_atom_Å": 0.22, "wavenumbers_cm-1": "163 441 454 491 513 702 1342 2649 2978", "poses_and_their_eV_above_it_on_the_structures_mesh": [["C to 2 Al", 0.0], ["C to 2 Al and 1 Ti", 0.0]], "structure_Å": "C1 0.00 0.00 1.03; H2 0.00 -0.24 2.11; H3 0.00 1.13 1.02; Ti(s) 0.00 1.38 -1.18; Al(s) -1.50 -0.87 0.09; Al(s) 1.50 -0.87 0.08"}, "run_times": ["a search for a fragment's poses with the learned potential PET-MAD (87 atoms): 154 s on 16 vCPUs (AMD EPYC).", "relaxations with a learned potential, and not DFT (87 atoms): 9 s on one shared H100.", "rev-vdW-DF2 relaxation of a slab, 4 runs (84 to 87 atoms): 22 to 68 s each on 16 vCPUs (AMD EPYC).", "rev-vdW-DF2 single point on a slab, with a search for lower electronic states, 4 runs (84 to 87 atoms): 23 to 452 s each on 16 vCPUs (AMD EPYC, Intel Xeon).", "r²SCAN+rVV10 single point on a slab, with a search for lower electronic states, 2 runs (84 to 87 atoms): 79 to 110 s each on 16 vCPUs (AMD EPYC).", "optB88-vdW single point on a slab, with a search for lower electronic states, 2 runs (84 to 87 atoms): 34 to 43 s each on 16 vCPUs (AMD EPYC).", "RPBE single point on a slab, with a search for lower electronic states, 2 runs (84 to 87 atoms): 31 to 32 s each on 16 vCPUs (AMD EPYC).", "rev-vdW-DF2 force constants of an adsorbate by finite differences in the DFT code (87 atoms): 419 s on 16 vCPUs (Intel Xeon)."]}